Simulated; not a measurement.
{"film": "amorphous In–Zn oxide (In:Zn = 1:2)", "defect": "an oxygen vacancy", "method": "Plane-wave PAW DFT in VASP 6.6.1, with the potentials In_d, Ga_d_GW, Zn, O and H, at 450 eV, in a periodic amorphous cell of about 72 metal atoms, made self-consistent at the one k-point (¼, ¼, ¼). Each run begins with a rough one in PBEsol, which in a charged cell gives a BRMIX warning, as it starts from neutral atoms. Every run is a single point at a structure that r²SCAN relaxed in our DFT code, in a cell that a learned potential had quenched. A defect's structure is a minimum from a search about one site. It needn't be the lowest there, nor its charge the stable one. The cell has one defect for about 100 O, and a uniform background cancels any charge. Its O are matched to the perfect film's by the least movement, which also names any vacant site, and a distance from the defect is from the nearest of that site and its H. r²SCAN and LAK are meta-GGAs, and HSE06 is a screened hybrid. A shift is a core electron's binding energy, as XPS sees it, less its element's mean in the perfect cell. An initial-state shift has no hole, and is that of the depth of r²SCAN's 1s level, for the metals too. A shift with the hole comes from the cost in total energy of taking an electron from one atom's O 1s, In 3d, Ga 2p or Zn 2p shell and out of the cell, while the valence electrons relax, without spin, and the atoms and the other core electrons are held. That cost less the 1s level's depth is set against its mean over eight O, or two atoms of that metal, drawn at random from the perfect cell, and the difference is added to the initial-state shift. A defect's cell is aligned with the perfect one on the levels of the half of the atoms that lie furthest from the defect. The atoms described are any hydroxyl's O, the nearest metal to any H on metal and, where electrons are trapped, the nearby metal or pair of metals whose spheres gain most s electrons in r²SCAN. Beside an H, those must also match the metals that hold the electrons in our DFT code. If that leaves no O or no metal, the most changed one is added, which is that within 4 Å whose 1s level the defect moves most, up or down. In, Ga and Zn count as bonded to O within 2.65, 2.35 and 2.5 Å, and to H within 2.45, 2.2 and 2.25, and H to O within 1.3.", "film's_making": "The film is modelled by 7 cubic, periodic and stoichiometric cells of 156 atoms, with no surface and no hydrogen of their own. A learned potential cooled each from a melt, at 10 K/ps from 1,900 to 700 K, at no pressure. 1 more of this film's cells was dropped for beginning to crystallise. r²SCAN relaxed the cells to zero pressure, though a cube keeps a shear stress of about 1 GPa, and aged them: it put a vacancy (neutral, and +2) or a proton at each O, or a hydride beside each metal atom, relaxed, undid that and relaxed again, and kept any form that was over 0.04 eV lower with no O–O or metal–metal bond. A wider search can still find lower ones. A sputtered or ALD film isn't made so, and its structure may differ.", "known_errors": "An initial-state shift can have the wrong sign beside a defect: in our first 450 or so defects, r²SCAN's hole added 0.4 to 1.0 eV at a hydroxyl, and took 0.3 to 1.0 eV from a metal with trapped electrons, 0.2 ± 0.1 from a hydride's metal and 0.1 ± 0.2 from an O beside a vacancy. Beside a charged defect that was alone, with no free carriers, the shifts would be roughly 0.2 eV higher for each positive charge and lower for each negative one, which can be 100% of them, and that isn't added. The few drawn atoms leave the zero of the shifts with a hole unsure by about 0.04 eV, or 8% of a shift of 0.5 eV. In five defects' cells, a cutoff of 600 eV or four k-points moved r²SCAN's shifts by at most 0.01 eV, or 2% of their mean size. Between gases, such shifts were within about 5% of those of PySCF with all electrons, though each metal had only two or three gases. No larger cell was tried, and no second code has repeated a film.", "lab_check": "Against hydroxyls' measured O 1s shifts in eight crystalline hydroxides and oxyhydroxides, r²SCAN's were 14% (0.16 eV) off on average, mostly too small, which passes our bar of 25%. LAK's and HSE06's were 12% off. In amorphous InGaZnO₄, ZnGa₂O₄ and ZnAl₂O₄, seven separations of O 1s from a metal's line, less the same in that metal's own oxide, were 92% (0.23 eV) off in r²SCAN, which misses that bar, though the sources themselves scatter by 0.1 to 0.3 eV. The shifts of metal–metal bonds in GaSe and InSe had the right sign and were 33% too small, but are too few for a test. No shift at a vacancy or a hydride was checked.", "series": "XPS shifts: oxygen vacancies in amorphous In–Zn oxide (In:Zn = 1:2)", "cell": {"name": "cell 4, site 88, from a later search", "atoms_with_no_defect": "In24 Zn48 O84", "side_Å": 12.48, "film's_density_g/cm³": 6.17}, "charge": "+2", "metals_about_the_vacant_site_in_the_perfect_film": "In2Zn2", "atoms_within_4_Å_of_the_defect_or_described_below,_by_their_numbers_in_this_cell,_xyz_in_Å": "the vacant site: 0.00 0.00 0.00; Zn 61: 0.50 -2.15 -0.24; O 127: -1.39 -1.76 0.25; In 6: -2.26 -0.12 1.16; In 10: 2.50 0.21 0.48; O 142: 1.95 0.62 -1.59; Zn 37: 0.34 0.04 -2.66; O 113: 2.10 -1.77 0.84; O 76: -0.35 1.92 -2.18; O 109: 1.60 0.77 2.42; O 131: -1.49 1.46 2.19; Zn 66: -2.36 -1.38 -1.47; O 144: -3.00 0.32 -0.77; O 151: 0.98 -2.22 -2.07; Zn 62: -2.16 1.93 -1.46; In 18: 1.56 2.72 -1.22; O 126: -1.28 -0.94 -3.02; O 122: 0.32 3.44 0.31; In 3: -0.16 0.62 3.56; Zn 30: -1.34 3.18 1.45; O 134: 2.96 2.31 0.44; O 107: 0.15 -3.87 0.70; O 112: -1.42 -1.07 3.51", "atoms": [{"line": "O 1s of atom 127", "is": "the most changed O within 4 Å", "neighbours_(and_how_many_O_each_metal_has)": "Zn at 2.00 Å (4 O), Zn at 2.01 Å (4 O), Zn at 2.06 Å (4 O), In at 2.06 Å (4 O)", "from_the_defect_Å": 2.26, "in_the_perfect_film": "Zn at 1.92 Å (4 O), Zn at 1.94 Å (4 O), In at 2.09 Å (5 O), Zn at 2.10 Å (5 O)", "moved_from_there_Å": 0.48, "initial-state_shift_in_r²SCAN_eV": 0.58, "of_which_the_change_from_the_perfect_film_eV": 1.1, "shift_with_the_hole_eV": {"r²SCAN": 0.65, "LAK": 0.65, "HSE06": 0.68}}, {"line": "Zn 2p of atom 61", "is": "the most changed metal within 4 Å", "neighbours": "O at 1.89, 1.96, 1.99 and 2.00 Å; nearest metal Zn at 2.92 Å", "from_the_defect_Å": 2.22, "in_the_perfect_film": "O at 1.95, 2.00, 2.03, 2.10 and 2.18 Å; nearest metal Zn at 2.93 Å", "moved_from_there_Å": 0.27, "initial-state_shift_in_r²SCAN_eV": 0.08, "of_which_the_change_from_the_perfect_film_eV": 0.64, "shift_with_the_hole_eV": {"r²SCAN": 0.09, "LAK": 0.08, "HSE06": 0.13}}], "other_atoms_within_4_Å": {"columns": "the atom (and its neighbours), its distance from the defect in Å, its initial-state shift in r²SCAN, and the change in that from the perfect film, in eV", "rows": ["In 6 (4 O, was 5 O) 2.54 0.03 0.41", "In 10 (5 O, was 6 O) 2.55 0.28 0.47", "O 142 (In2Zn2) 2.60 0.38 0.55", "Zn 37 (5 O, was 4 O) 2.68 0.04 0.34", "O 113 (In2Zn2) 2.87 0.09 0.61", "O 76 (In2Zn2) 2.93 0.51 0.23", "O 109 (In2Zn2) 3.01 0.32 0.20", "O 131 (In2Zn) 3.02 0.23 0.15", "Zn 66 (4 O) 3.10 -0.15 0.29", "O 144 (InZn3) 3.12 0.21 0.34", "O 151 (In2Zn2, was In2Zn) 3.19 -0.14 0.34", "Zn 62 (4 O) 3.24 0.14 0.10", "In 18 (5 O) 3.36 0.34 0.08", "O 126 (InZn3) 3.41 0.17 0.24", "O 122 (In2Zn2) 3.47 -0.01 0.05", "In 3 (5 O) 3.61 0.07 0.09", "Zn 30 (4 O) 3.74 0.11 -0.02", "O 134 (In3Zn) 3.78 0.43 0.19", "O 107 (InZn3) 3.93 0.09 0.26", "O 112 (In2Zn) 3.94 0.44 0.10"]}, "initial-state_shifts_in_r²SCAN_of_the_cell's_83_O": {"mean_change_from_the_perfect_film_of_the_13_within_4_Å_eV": 0.34, "greatest_eV": {"here": 0.66, "at_the_same_sites_in_the_perfect_film": 0.56}, "number_over_+0.8_eV": {"here": 0, "at_the_same_sites_in_the_perfect_film": 0}}, "rough_addition_to_the_shifts_beside_the_defect_if_it_were_alone,_with_no_background_or_free_carriers,_as_a_point_charge_in_the_film's_calculated_static_permittivity_eV": 0.38, "mean_seconds_for_one_hole_on_16_vCPUs,_with_the_last_two_starting_from_r²SCAN's_orbitals": {"the start in PBEsol": 198, "r²SCAN": 336, "LAK": 366, "HSE06": 1818}, "run_times": ["r²SCAN ground state, with core levels and field gradients, in VASP, 2 runs (155 to 156 atoms): 675 to 713 s each on 16 vCPUs (AMD EPYC).", "single points with a core hole in r²SCAN, then LAK, then HSE06, in VASP, 2 runs (155 atoms): 2,333 to 3,108 s each on 16 vCPUs (Intel Xeon).", "LAK ground state, with core levels and field gradients, in VASP (155 atoms): 781 s on 16 vCPUs (AMD EPYC).", "HSE06 ground state, with core levels and field gradients, in VASP (155 atoms): 2,510 s on 16 vCPUs (AMD EPYC)."]}